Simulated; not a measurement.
{"formula": "Ca2HfWO6", "space_group": "P2_1/c", "property": "refractive index and optical absorption", "method": {"name": "r²SCAN+U by independent particles, moved to HSE06's gap, without excitons, local fields, phonons or spin–orbit coupling", "program": "dft", "known_error": "We have no test on magnets, and in our tests on 54 other crystals with direct gaps over 1.2 eV, it missed the refractive index measured below the gap by 3% on average."}, "notes": ["Those differ slightly, which adds to the error of any difference between the runs, and can by itself fail a check.", "In a magnet one shift for all transitions is crude, and those within an ion's own shell, which colour many such crystals, are missing. If p, d or f levels of W form a band edge, spin–orbit coupling mixes them, which can brighten a weak or forbidden transition, though not one that parity forbids.", "Spin–orbit coupling, which is left out, may change the gap and this spectrum.", "The onsets share the error of HSE06's gap. In our one test on a magnet of a 4d or 5d metal HSE06's gap was about 2 eV wider than the measured one, and in 44 magnetic insulators of 3d metals it missed by 0.7 eV on average.", "The remaining notes are on the crystal's structure and ground state.", "The gap in r²SCAN+U may be too narrow, but a U on Mo or W can also open a gap in a crystal that is really a metal.", "The magnetic orders were compared without spin–orbit coupling, which is strong on W, and can change which is lowest.", "r²SCAN+U can choose the wrong magnetic order, or give one to a crystal that really has none."], "caution": "Some of these results are doubtful; see the notes after them.", "values": {"refractive_index_at_long_wavelengths": 2.19, "electronic_permittivity": 4.78, "refractive_index_at_589_nm": 2.11, "refractive_index_at_589_nm_by_polarisation": {"at 23° from c": 2.05, "at 12° from a": 2.12, "along b": 2.16}, "birefringence_at_long_wavelengths": 0.041, "birefringence_at_589_nm": 0.109, "abbe_number": null, "onset_of_direct_absorption_at_1_per_μm_eV": 1.7, "onset_above_band_gap_eV": 0.23, "onset_of_direct_absorption_at_10_per_μm_eV": 3.22, "direct_absorption_at_589_nm_per_μm": 0.98, "efficiency_of_an_ideal_solar_cell_0.5_μm_thick_by_direct_absorption_percent": 18.7}, "structure": {"cell": {"a": 5.537, "b": 5.702, "c": 9.626, "beta": 125.27}, "sites": [["Ca", "4e", 0.2655, 0.052, 0.7494], ["Hf", "2a", 0, 0, 0], ["W", "2d", 0.5, 0, 0.5], ["O", "4e", 0.1525, 0.034, 0.2538], ["O", "4e", 0.2538, 0.7062, 0.056], ["O", "4e", 0.3555, 0.2084, 0.0524]], "relaxed_in": "r²SCAN+U (U = 3 eV on W)", "starting_structure": "a guess, made by putting other elements into a known structure and scaling its cell"}, "ground_state": {"method": "r²SCAN+U", "program": "dft", "energy_above_hull_meV_per_atom": 60, "magnetic_order": "antiferromagnetic"}, "notes_on_the_results": {"notes": ["Every transition is moved down by 0.24 eV, which makes the least direct gap 1.59 eV, as in HSE06. The band gap in HSE06 is 1.48 eV, and without phonons nothing is absorbed between the two.", "The transition across r²SCAN+U's least direct gap is weak: its Kane energy 2|p|²/m is 0.01 eV, as a mean over polarisations. Several states lie at each end, and the Kane energy is summed over those at one end. No transition at that point up to 3.0 eV higher has a mean Kane energy of 1 eV.", "The polarisations' onsets lie close together: their spread, from where one reaches 1 per μm to where all do, is 0.08 eV.", "Up to 9 eV, the mean ε₂, smoothed, has 6 peaks, of which the lowest in energy and the most prominent are 0.89 at 1.9 eV, 1.1 at 3.3 eV, 5.8 at 7.0 eV and 5.7 at 8.3 eV.", "Light of 589 nm lies above the direct gap, so the index there is the real part of a complex one, which we haven't tested and which can change fast with the wavelength. The mean index rises by 0.0914 from 656 to 486 nm, for an Abbe number of 12.1, which doesn't count, since the crystal absorbs at or near those wavelengths.", "Sunlight (AM1.5G) offers 29.8 mA/cm² above the band gap of 1.48 eV, of which a film 500 nm thick on a mirror, with no reflection at its front, absorbs 17.5 by direct transitions. With only the radiative loss of a perfect absorber with that gap, a film's efficiency would be 18.7%.", "HSE06 can hold up moments and open a false gap in a compound of a 4d or 5d metal that is really a metal, as many ruthenates and molybdates are.", "The remaining notes are on the crystal's structure and ground state.", "The lowest calculated mixture of competing phases rests on the fitted energy of W, with which that metal's compounds are usually off by 0.1 eV for each of its atoms, and seldom by over 0.3. Alloys and other metal-rich compounds of W are left out in r²SCAN+U, and one of them might lower the mixture."]}, "run_times": {"this_property": ["HSE06 single point with band energies (40 atoms, 18 k-points, bands at 8 k-points, spin-polarised): 3.4 min on 32 vCPUs (AMD EPYC).", "PBEsol+U single point, 2 runs (40 atoms, 6 k-points, spin-polarised): 23 to 39 s each on 4 vCPUs (AMD EPYC).", "PBEsol+U search for the lowest filling of the orbitals (40 atoms, 6 k-points, spin-polarised, light settings): 5.9 min on 4 vCPUs (AMD EPYC).", "HSE06 single point with band energies (40 atoms, 18 k-points, bands at 8 k-points, spin-polarised): 15 min on 32 vCPUs (AMD EPYC).", "r²SCAN+U single point with independent-particle optics, 2 runs (40 atoms, 96 k-points, spin-polarised): 8.5 min (1 k-point for the optics, 135 empty bands) and 2.0 h (191 empty bands) on 16 vCPUs (AMD EPYC).", "Together these used 44 vCPU-hours."]}}